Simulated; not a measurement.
{"formula": "SrAs2O6", "space_group": "P-31m", "property": "point defect", "of": {"defect": "interstitial H"}, "method": {"name": "DD-RSH-CAM supercell at one k-point, with the atoms held where r²SCAN left them after a search in PBEsol, and corrected for its size", "program": "VASP 6.6.1, with our DFT code for the band gap and the permittivities, and pydefect 0.10.1 for the correction"}, "notes": ["Charges from +1 to −1 were calculated, in a supercell of 72 atoms whose images lie 9.7 Å apart. There, at one mean-value k-point, away from Γ, VASP relaxed ten defect structures with PBEsol, and then, with r²SCAN, the best at each charge that the defect held. A relaxation stops, often at its first step in the second functional, once it is predicted to gain under 4 meV more in the first or 8 meV in the second, and that gain is counted. One that runs out of steps may have up to 50 meV left. The size correction (after Kumagai and Oba) uses a static permittivity of 6.9 to 11.0 by axis.", "VASP then ran DD-RSH-CAM on four of the defect's structures and on the perfect cell, with the atoms held. Those are the states that were stable in r²SCAN or might become so, and the hybrid hasn't tested any other charge. The valence-band top is the perfect cell's highest level, moved by r²SCAN's step from its k-point to the true top, and the gap of 7.6 eV is DD-RSH-CAM's by our DFT code. DD-RSH-CAM's share of exact exchange falls from 100% at short range to 31% at long range, which is the inverse of the crystal's electronic permittivity, and is half way between at 0.3 Å.", "Only its likeliest places were calculated, so a lower one may have been missed. Only the nearest neighbours are listed, so longer bonds may be left out.", "In our tests on nine oxides of Zn, Cd or main-group metals, DD-RSH-CAM's gap was always wider than the measured one, by 0.7 eV on average. So this gap may be too wide, and levels may lie nearer one edge or both than is given.", "The remaining notes are on the crystal's structure and ground state.", "The gap in r²SCAN is typically 20 to 30% too narrow, by our tests."], "caution": "Some of these results are doubtful; see the notes after them.", "structure": {"cell": {"a": 4.871, "c": 5.461}, "sites": [["Sr", "1a", 0, 0, 0], ["As", "2d", "1/3", "2/3", 0.5], ["O", "6k", 0.3829, 0, 0.31]], "relaxed_in": "r²SCAN", "starting_structure": "a calculated one from the Materials Project"}, "values": {"host_band_gap_eV": 7.61, "stable_charges": [1, -1], "transition_levels": [{"charges": "+1/-1", "above_valence_band_eV": 6.15, "below_conduction_band_eV": 1.46}]}, "ground_state": {"method": "r²SCAN", "program": "our DFT code", "energy_above_hull_meV_per_atom": 0, "magnetic_order": "none"}, "notes_on_the_results": {"notes": ["As the Fermi level rises through the gap, the defect's charge goes from +1 to −1. (+1/−1) lies 6.15 eV above the valence-band top and 1.46 eV below the conduction-band bottom. It takes more than one electron at once (negative U), and there the charge 0 lies 0.18 eV higher.", "Counting from the valence-band top, the study from r²SCAN's energies, in HSE06's gap of 5.6 eV, has (+1/−1) at 4.59 eV. That puts (+1/−1) 1.00 eV below HSE06's conduction-band bottom.", "At a charge of +1, it has 1 O at 0.99 Å. At a charge of −1, it has 1 O at 1.01 Å, and one O atom has moved 0.8 Å away from it.", "At a charge of −1, DD-RSH-CAM leaves a force of 1.3 eV/Å, net of any in the perfect cell, on an atom, so that state might gain up to some tenths of an eV by relaxing.", "In r²SCAN the lowest state at a charge of −1 came from the proton's own structure, and lies 0.07 eV below the best from the other starting structures. From +1 to that state the H stays bonded to O, and one As–O bond lengthens from 2.03 to 2.54 Å.", "Another form of this crystal is 1 meV per atom lower, so this one may be unstable to a distortion that this supercell can't hold."], "on_the_method": {"known_error": "This sort of defect wasn't checked systematically, but donors' levels deeper than 0.1 eV were 0.4 eV from measured ones on average, and anion vacancies' 0.2 eV."}}, "run_times": {"this_property": ["Our DFT code, r²SCAN DFPT permittivity and Born charges with their ground state (9 atoms, 96 k-points, further k-points of its own for the field's response): 14 s on 4 vCPUs (AMD EPYC).", "Our DFT code, RPA@r²SCAN dielectric matrix at one q-point with its ground state (9 atoms, 2×2×2 k-mesh, 1,007 empty bands, 150 eV screening cutoff): 13 s on 16 vCPUs (Intel Xeon).", "Our DFT code, DD-RSH-CAM single point (9 atoms, 4×4×4 k-mesh): 14 s on 16 vCPUs (Intel Xeon).", "Our DFT code, DD-RSH-CAM's screened stand-in single point with band energies (9 atoms, 4×4×4 k-mesh, bands at 5 k-points): 32 s on 16 vCPUs (Intel Xeon).", "Our DFT code, r²SCAN single point (9 atoms, 96 k-points): 3 s on 4 vCPUs (AMD EPYC 9R45).", "Our DFT code, HSE06 single point with band energies (9 atoms, 4×4×4 k-mesh, bands at 5 k-points): 32 s on 16 vCPUs (Intel Xeon).", "Our DFT code, r²SCAN single point with band energies (9 atoms, 6×6×6 k-mesh, bands at 4 k-points): 6 s on 4 vCPUs (Intel Xeon).", "Our DFT code, r²SCAN DFPT Γ-point phonons, permittivity and Born charges with their ground state (9 atoms, 96 k-points, further k-points of its own for the field's response): 12 s on 16 vCPUs (AMD EPYC).", "pydefect, finite-size charge corrections, 14 runs: 2 to 4 s each on 4 vCPUs, summing to 35 s.", "Its runs, timed or not, include those on the perfect crystal, and the semilocal search for the defect's structures."]}}